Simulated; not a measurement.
{"formula": "Tl3Bi2PuSe6", "space_group": "C2/m", "property": "effective masses", "method": {"name": "r²SCAN+rVV10 without spin–orbit coupling or phonons, as the bare bands' conductivity masses, averaged over each edge's carriers at 300 K", "program": "The DFT code and BoltzTraP2 26.3.1"}, "notes": ["A carrier's mass is the harmonic mean over directions.", "The distance to the next band is the least at one k-point, among the states within 0.1 eV of the edge.", "The moments are held in their order, which a real crystal may have lost at 300 K. Another order, even of nearly the same energy, can halve or double a heavy mass.", "Values are capped at 50 mₑ. A heavier mass is only rough, and the interpolation's noise can make it far too light.", "In reality an actinide's 5f bands are much changed by spin–orbit coupling and by correlation, which are left out, so the figures for any edge that is made of them are only a rough guide.", "The remaining notes are on the crystal's structure and ground state.", "A partly filled 5f shell has several states in r²SCAN, and a calculation can end in one that is up to 0.1 eV per atom above the lowest, with another gap and another ranking of the magnetic orders.", "r²SCAN puts the filled 5f levels of plutonium too high and the empty ones too low, so the real gap may be much wider than r²SCAN's.", "The ground state's band edges weren't searched for again with spin–orbit coupling, so its gap with that may be too wide. The ground state's two gaps alone don't show whether spin–orbit coupling has inverted the bands.", "With spin–orbit coupling a gap in r²SCAN+rVV10 is usually too narrow, unless the bands are inverted, so it needn't be nearer the real one than the gap without.", "r²SCAN+rVV10 can choose the wrong magnetic order, or give one to a crystal that really has none."], "caution": "Some of these results are doubtful; see the notes after them.", "structure": {"cell": {"a": 7.385, "b": 12.749, "c": 7.956, "beta": 108.03}, "sites": [["Tl", "2a", 0, 0, 0], ["Tl", "4g", 0, 0.3334, 0], ["Bi", "4h", 0, 0.1668, 0.5], ["Pu", "2d", 0, 0.5, 0.5], ["Se", "4i", 0.2391, 0, 0.7155], ["Se", "8j", 0.2376, 0.3346, 0.7146]], "relaxed_in": "r²SCAN+rVV10", "starting_structure": "a calculated one from the Alexandria database"}, "values": {"electron_mass_mₑ": 0.53, "electron_masses_by_direction_mₑ": {"at 7° from [10−1]": 0.24, "along b": 1.1, "at 12° from [101]": 1.6}, "electron_density_of_states_mass_mₑ": 0.6, "effective_density_of_conduction_states_at_300_K_per_cm3": 1.2e+19, "distance_to_the_next_conduction_band_of_its_spin_eV": 0.18, "hole_mass_mₑ": "over 50", "hole_masses_by_direction_mₑ": {"at 5° from a": "over 50", "at 5° from the normal to the ab plane": "over 50", "along b": "over 50"}, "hole_density_of_states_mass_mₑ": 17, "effective_density_of_valence_states_at_300_K_per_cm3": 1.7e+21, "distance_to_the_next_valence_band_of_its_spin_eV": 0.08}, "ground_state": {"method": "r²SCAN+rVV10", "program": "dft", "energy_above_hull_meV_per_atom": 2, "magnetic_order": "antiferromagnetic", "kind_of_order_is_decided_in_this_method": false}, "notes_on_the_results": {"notes": ["Spin–orbit coupling, which is left out, takes much of r²SCAN+rVV10's gap, so the real masses may be far from these, and even several times lighter.", "Holes: 160 mₑ at 5° from a, 430 at 5° from the normal to the ab plane and 630 along b, with a harmonic mean of 300. Their density-of-states mass, with all bands and valleys, is 16.7 mₑ. At the edge's own wavevector, the next band of its spin lies 0.08 eV lower. Among the states within 0.1 eV of the edge, that vertical distance is no smaller.", "The magnetic cell is twice as large as the crystal's primitive cell. That folds the bands, so the next band can be the same one, brought from another wavevector.", "A check of the slopes at some points suggests that the interpolation makes the holes about 8% too heavy.", "The remaining notes are on the crystal's structure and ground state.", "The ground state's moments on plutonium are the spins alone, without the orbital moments that spin–orbit coupling brings. The real moments on plutonium, and their order, may be quite different, or they may vanish.", "The magnetic order is undecided, since the lowest states are too close to rank with confidence. The spins lie 7.4 Å or more apart and hardly couple, so they would be paramagnetic at all but the lowest temperatures."], "on_the_method": {"known_error": "We have no test on magnets or on bands as narrow as its holes', whose masses depend strongly on the functional, and whose real carriers often hop as small polarons."}}, "run_times": {"this_property": ["r²SCAN+rVV10 single point with band energies, 6 runs (24 atoms, 64 k-points, spin-polarised): from 5.2 min (bands at 32 k-points) to 16 min (bands at 140 k-points) on 16 vCPUs (Intel Xeon), summing to 66 min.", "BoltzTraP2, band interpolation and Boltzmann transport (24 atoms, 18 bands, 614 irreducible k-points): 28 s on 4 vCPUs (AMD EPYC).", "Together these used 18 vCPU-hours."]}}